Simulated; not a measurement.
{"formula": "MnPt4Zn5", "space_group": "Pmma", "property": "electric field gradients and quadrupole couplings", "method": {"name": "r²SCAN", "program": "dft", "known_error": "These runs use the DFT code's usual PAW data, as the ground state did."}, "notes": ["The gradients are for atoms at rest. Vzz is the tensor's principal value of largest size. A coupling is the size of eQVzz/h, for the isotope's tabulated quadrupole moment Q (Stone, IAEA, INDC(NDS)-0833, 2021). A site's number counts its element's sites in the structure's order.", "Spin–orbit coupling is left out, which can move the gradients at and beside Pt. In our tests it moved some heavy elements' by next to nothing, and Bi's in Bi₂Se₃ by over half.", "The gradients are those of the magnetic state, whose order, uneven filling of the orbitals or slight distortion can give a site a gradient or an asymmetry that the structure's symmetry forbids. Where it makes a site's atoms differ, the largest is given. An NQR line leaves out the hyperfine field of that order, which would split it.", "The remaining notes are on the crystal's structure and ground state.", "r²SCAN can give a metal moments that are too large, or that the real one lacks, and can choose the wrong order."], "caution": "Some of these results are doubtful; see the notes after them.", "structure": {"cell": {"a": 4.453, "b": 14.059, "c": 4.539}, "sites": [["Mn", "2e", 0.25, 0, 0.2069], ["Pt", "4k", 0.25, 0.1944, 0.2113], ["Pt", "4k", 0.25, 0.3986, 0.2162], ["Zn", "2f", 0.25, 0.5, 0.7151], ["Zn", "4k", 0.25, 0.1005, 0.706], ["Zn", "4k", 0.25, 0.2982, 0.7127]], "relaxed_in": "r²SCAN", "starting_structure": "a calculated one from the Alexandria database"}, "values": {"sites": {"Mn": {"Vzz_1e21_V_per_m2": -3.92, "asymmetry": 0.34, "isotope": "55Mn", "quadrupole_coupling_size_MHz": 31.3, "highest_NQR_line_MHz": 9.19}, "Pt1": {"Vzz_1e21_V_per_m2": -8.46, "asymmetry": 0.51, "Vzz_axis": "along b (along its bonds to Mn and Pt)"}, "Pt2": {"Vzz_1e21_V_per_m2": -10.7, "asymmetry": 0.26, "Vzz_axis": "along b (towards a neighbouring Pt)"}, "Zn1": {"Vzz_1e21_V_per_m2": 0.96, "asymmetry": 0.52, "isotope": "67Zn", "quadrupole_coupling_size_MHz": 2.84, "highest_NQR_line_MHz": 0.812}, "Zn2": {"Vzz_1e21_V_per_m2": 0.19, "asymmetry": 0.46, "isotope": "67Zn", "quadrupole_coupling_size_MHz": 0.552, "highest_NQR_line_MHz": 0.159}, "Zn3": {"Vzz_1e21_V_per_m2": 1.04, "asymmetry": 0.5, "isotope": "67Zn", "quadrupole_coupling_size_MHz": 3.07, "highest_NQR_line_MHz": 0.883}}}, "ground_state": {"method": "r²SCAN", "program": "dft", "energy_above_hull_meV_per_atom": 92, "magnetic_order": "antiferromagnetic"}, "notes_on_the_results": {"notes": ["By Löwdin's projections in the DFT code, Pt1's d orbitals hold 9.33 electrons, and dxy + dx²−y² − (dxz + dyz)/2 − dz² is +0.06, with z along the axis of Vzz; Pt2's d orbitals hold 9.34 electrons, and dxy + dx²−y² − (dxz + dyz)/2 − dz² is +0.04, with z along the axis of Vzz. These counts move charge from anions to cations, so they compare only between sites with like neighbours, and to about 0.03 electron. A positive imbalance makes Vzz more positive, but uneven p orbitals, which aren't counted, often outweigh it.", "The gradient at Pt1 and Pt2 is what is left of large parts that cancel.", "At Mn, Zn1, Zn2 and Zn3, a coarser mesh of k-points may change the gradient by up to a quarter, or by 0.04 × 10²¹ V/m² where it is small.", "We haven't compared a gradient at Pt1 and Pt2 with measurement, so the known error doesn't cover it.", "The remaining notes are on the crystal's structure and ground state.", "The crystal's relaxation began in space group P4/mmm with 10 atoms in the primitive cell, and didn't keep that symmetry.", "Against the structure on which the magnetic orders were first compared, the lowest one's relaxation strains the crystal by up to 1.3% and shifts atoms by up to 0.20 Å."]}, "run_times": {"this_property": ["r²SCAN single point with electric field gradients (40 atoms, 180 k-points, spin-polarised): 3.9 min on 16 vCPUs (Intel Xeon).", "r²SCAN single point with electric field gradients on a coarser k-mesh as a check (40 atoms, 135 k-points, spin-polarised): 79 s on 16 vCPUs (Intel Xeon).", "r²SCAN single point (40 atoms, 200 k-points, spin-polarised): 4.2 min on 16 vCPUs (AMD EPYC).", "Together these used 2.5 vCPU-hours."]}}